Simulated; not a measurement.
{"formula": "ZnInGa", "space_group": "F-43m", "property": "plasma frequency and Fermi velocity", "method": {"name": "r²SCAN", "program": "The DFT code and BoltzTraP2 26.3.1", "known_error": "In our tests on 28 metals, its plasma frequencies missed the measured ones by 13% in the median and were mostly too high, most of all in the magnets Fe and FeSn, at 1.7 and 2.6 times the measured."}, "notes": ["BoltzTraP2 interpolated the bands from 120 irreducible k-points. The sums over the Fermi surface are at 300 K, without spin–orbit coupling. The plasma frequency is Drude's, unscreened. All electrons are taken to have one mean free path λ, which isn't calculated. Correlations that make electrons heavier are left out."], "values": {"plasma_frequency_eV": 8.96, "rms_fermi_velocity_1e5_m_per_s": 13.6, "resistivity_times_mean_free_path_1e-16_ohm_m2": 8.61}, "structure": {"cell": {"a": 6.287}, "sites": [["Zn", "4a", 0, 0, 0], ["In", "4c", 0.25, 0.25, 0.25], ["Ga", "4d", 0.75, 0.75, 0.75]], "relaxed_in": "r²SCAN", "starting_structure": "a calculated one from the Alexandria database"}, "ground_state": {"method": "r²SCAN", "program": "dft", "energy_above_hull_meV_per_atom": 45, "magnetic_order": "none"}, "notes_on_the_results": {"notes": ["On their own k-mesh, these sums have 0.35 states per eV and atom at the Fermi level."]}, "run_times": {"this_property": ["r²SCAN single point with band energies, 3 runs (3 atoms, 9×9×9 k-mesh): from 7 s (bands at 56 k-points) to 12 s (bands at 320 k-points) on 4 vCPUs (Intel Xeon), summing to 28 s.", "BoltzTraP2, band interpolation and Boltzmann transport, 2 runs (3 atoms, 4 bands): 7 s (120 irreducible k-points) and 9 s (56 irreducible k-points) on 4 vCPUs (AMD EPYC).", "Together these used 2.9 vCPU-minutes."]}}